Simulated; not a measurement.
{"formula": "La4AlTe3", "space_group": "P2/c", "property": "Bader charges", "method": {"name": "r²SCAN+rVV10, with Bader's analysis of the density", "program": "our DFT code", "known_error": "In our tests on over 100 crystals, our DFT code's and VASP's mean charges of an element differed by 0.01 e in the median, and by about 0.3 e at most, in perchlorates, where our DFT code's match a calculation with all the electrons."}, "notes": ["Sites are numbered by element in the order of the structure's list, and are given only where an element's atoms differ by 0.05 e or more.", "A Bader charge is not an oxidation state: in a salt it's usually smaller, and in an alloy it also counts how the atoms share the space.", "Our own script averages the atoms' charges, and gives any maximum of the density on a bond between two like atoms of a non-metal or metalloid to those atoms.", "Electrons between the atoms, as in an electride, count as an atom's unless the density has a maximum there.", "The values leave out spin–orbit coupling."], "values": {"mean_charges_e": {"La": 1.45, "Al": -1.65, "Te": -1.38}, "charges_of_unlike_sites_e": {"La1": 1.42, "La2": 1.48}, "mean_basin_volumes_Å3": {"La": 25.5, "Al": 39.8, "Te": 42.9}}, "structure": {"cell": {"a": 7.964, "b": 9.159, "c": 7.873, "beta": 109.46}, "sites": [["La", "4g", 0.2406, 0.1205, 0.0008], ["La", "4g", 0.2412, 0.3645, 0.4908], ["Al", "2e", 0, 0.1249, 0.25], ["Te", "2e", 0, 0.6229, 0.25], ["Te", "2f", 0.5, 0.3792, 0.25], ["Te", "2f", 0.5, 0.8741, 0.25]], "relaxed_in": "r²SCAN+rVV10", "starting_structure": "a calculated one from the Alexandria database"}, "ground_state": {"method": "r²SCAN+rVV10", "program": "our DFT code", "energy_above_hull_meV_per_atom": 37, "magnetic_order": "none"}, "run_times": {"this_property": ["Our DFT code, r²SCAN+rVV10 single point with Bader charges (16 atoms, 180 k-points): 94 s on 16 vCPUs (Intel Xeon)."]}}